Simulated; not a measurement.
{"formula": "NiCr15O24", "space_group": "R3", "property": "orbital make-up of the electronic states", "method": {"name": "r²SCAN+U (U = 2.4 eV on Ni and 1 eV on Cr), with Löwdin's projections of the states", "program": "our DFT code", "known_error": "In our tests on eleven compounds of Cr to Ni, VASP's U, which acts on other orbitals than our DFT code's, gave the d states 1 to 9 points more of the valence edge, in one made the lowest empty state another band's, and moved the d states' centre up by up to 0.4 eV and the anion's p down by up to 0.6 in the five where those were compared, while another choice of orbitals often changes a share by 10 to 60% of itself."}, "notes": ["Our DFT code projects the states on free atoms' orbitals, made orthogonal by Löwdin's method, and our own script averages over energy, so counts and shares are approximate.", "A shell's centre is the mean energy of the middle 80% of its filled states, over all its element's atoms, and its marks are the means around their 10% and 90% points. Its count includes its share of the bonds, so a formally empty shell has one too.", "What a shell has below the lowest energy that is counted, as in the 2s bands of N, O and F, is left out, so its count can be short.", "Energies are from the Fermi level, and states are counted down to −12 eV. A shell may have gaps between its marks, so its centre is a mean and needn't be a level. Weight in a distant band can pull a mark far out, and the centre too.", "The U lowers the filled states of the shell that it acts on and raises the empty ones, so these figures depend on its size.", "Densities of states are of both spins, and are converged to about 5%, except beside narrow peaks and in dips. Those at the Fermi level are averaged over about 0.1 eV, so beside a steep edge they take in its tail.", "The rest of the states lies in shells that aren't named, such as most elements' outer s, or in no orbital, as between the atoms. Most metals' empty p shells aren't projected on, so their neighbours' counts and shares take in part of that weight.", "The remaining notes are on the crystal's structure and ground state.", "r²SCAN+U can choose the wrong magnetic order, or give one to a crystal that really has none."], "caution": "The crystal's structure or ground state is in some doubt; see the notes after the results.", "structure": {"cell": {"a": 9.925, "c": 13.615}, "sites": [["Ni", "3a", 0, 0, 0.005], ["Cr", "3a", 0, 0, 0.2002], ["Cr", "3a", 0, 0, 0.5073], ["Cr", "3a", 0, 0, 0.7028], ["Cr", "9b", -0.0004, 0.4996, 0.5078], ["Cr", "9b", 0.0005, 0.5001, 0.0076], ["Cr", "9b", 0.002, 0.5013, 0.7027], ["Cr", "9b", 0.1663, 0.8323, 0.5366], ["O", "9b", 0.0029, 0.1567, 0.1071], ["O", "9b", 0.0005, 0.653, 0.1049], ["O", "9b", 0.0015, 0.3475, 0.6054], ["O", "9b", 0.0133, 0.1808, 0.4384], ["O", "9b", 0.0135, 0.8288, 0.938], ["O", "9b", 0.1529, 0.1529, 0.605], ["O", "9b", 0.1672, 0.4862, 0.4387], ["O", "9b", 0.1681, 0.6808, 0.9385]], "relaxed_in": "r²SCAN+U (U = 2.4 eV on Ni and 1 eV on Cr)", "starting_structure": "a calculated one from the Open Quantum Materials Database"}, "values": {"filled_shells": {"Ni 3d": {"electrons_per_atom": 8.2, "centre_eV": -3.18, "lower_mark_eV": -5.9, "upper_mark_eV": -1.4}, "Cr 3d": {"electrons_per_atom": 4.1, "centre_eV": -2.44, "lower_mark_eV": -5.7, "upper_mark_eV": -0.4}, "O 2p": {"electrons_per_atom": 5.0, "centre_eV": -3.87, "lower_mark_eV": -6.0, "upper_mark_eV": -1.4}}, "states_at_the_fermi_level_per_eV_per_atom": 0.26, "mean_states_per_eV_per_atom_in_ranges_from_the_fermi_level": {"−1.5 to 0 eV": 0.75, "−0.3 to 0 eV": 0.27, "0 to 0.3 eV": 0.081, "0 to 1.5 eV": 0.016}, "shares_at_the_fermi_level_percent": {"Cr 3d": 45, "O 2p": 44, "Ni 3d": 7, "the rest": 4}, "states_at_the_fermi_level_per_eV_per_atom_of_its_element": {"Ni 3d": 0.77, "Cr 3d": 0.31, "O 2p": 0.19}}, "ground_state": {"method": "r²SCAN+U", "program": "our DFT code", "energy_above_hull_meV_per_atom": 12, "magnetic_order": "ferrimagnetic"}, "notes_on_the_results": {"notes": ["Within 1.5 eV of the Fermi level the density of states, per eV and atom and averaged over about 0.1 eV, is highest (1.42) at −0.40 eV. It stays above half of that from −0.88 to −0.28 eV. Within 1.5 eV of the Fermi level it is lowest (0.000) at +1.40 eV.", "The remaining notes are on the crystal's structure and ground state.", "The electrons with a U may settle in several states, and this is the lowest that a search found in this cell.", "The ground state's Fermi level lies less than 0.1 eV below a gap of about 2.7 eV, with 1 hole between them for every 40 atoms. A functional without exact exchange, or a high symmetry, can spread out a carrier that the real crystal traps.", "The crystal comes out as a metal with its U, which suits insulators: a U favours moments, and an order of charges or orbitals that would open a gap can be missed."]}, "run_times": {"this_property": ["Our DFT code, r²SCAN+U single point with density of states (40 atoms, 5×5×5 k-mesh, 9×9×9 k-mesh for the density of states, spin-polarised): 14 min on 16 vCPUs (AMD EPYC)."]}}